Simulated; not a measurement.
{"formula": "NbTcSi", "space_group": "P-62m", "property": "electric field gradients and quadrupole couplings", "method": {"name": "r²SCAN", "program": "dft", "known_error": "In our tests on 74 crystals, 83 quadrupole couplings of various elements lay typically 10% from the measured ones, and within 25% four times in five, though small ones can be far off."}, "notes": ["The gradients are for atoms at rest. Vzz is the tensor's principal value of largest size. A coupling is the size of eQVzz/h, for the isotope's tabulated quadrupole moment Q (Stone, IAEA, INDC(NDS)-0833, 2021). A site's number counts its element's sites in the structure's order."], "caution": "Some of these results are doubtful; see the notes after them.", "structure": {"cell": {"a": 6.826, "c": 3.289}, "sites": [["Nb", "3f", 0.4024, 0, 0], ["Tc", "3g", 0.7423, 0, 0.5], ["Si", "1a", 0, 0, 0], ["Si", "2d", "1/3", "2/3", 0.5]], "relaxed_in": "r²SCAN", "starting_structure": "a calculated one from the Open Quantum Materials Database"}, "values": {"sites": {"Nb": {"Vzz_1e21_V_per_m2": 6.67, "asymmetry": 0.27, "Vzz_axis": "at right angles to c", "isotope": "93Nb", "quadrupole_coupling_size_MHz": 51.6, "highest_NQR_line_MHz": 8.55}, "Tc": {"Vzz_1e21_V_per_m2": 7.61, "asymmetry": 0.18, "isotope": "99Tc", "quadrupole_coupling_size_MHz": 23.7, "highest_NQR_line_MHz": 3.94}, "Si1": {"Vzz_1e21_V_per_m2": -0.05, "asymmetry": 0.0}, "Si2": {"Vzz_1e21_V_per_m2": 1.3, "asymmetry": 0.0}}}, "ground_state": {"method": "r²SCAN", "program": "dft", "energy_above_hull_meV_per_atom": 0, "magnetic_order": "none"}, "notes_on_the_results": {"notes": ["By Löwdin's projections, Nb's d orbitals hold 4.35 electrons, and dxy + dx²−y² − (dxz + dyz)/2 − dz² is +0.01, with z along the axis of Vzz. These counts move charge from anions to cations, so they compare only between sites with like neighbours, and to about 0.03 electron. A positive imbalance makes Vzz more positive, but uneven p orbitals, which aren't counted, often outweigh it.", "At Tc, Si1 and Si2, a coarser mesh of k-points may change the gradient by up to a quarter, or by 0.04 × 10²¹ V/m² where it is small.", "The remaining notes are on the crystal's structure and ground state.", "Learned potentials relaxed some other structures of this formula and put them higher, and DFT didn't calculate them, so one may still be lower."]}, "run_times": {"this_property": ["r²SCAN single point with electric field gradients (9 atoms, 3,600 k-points): 27 s on 16 vCPUs (Intel Xeon).", "r²SCAN single point with electric field gradients (9 atoms, 1,900 k-points): 54 s on 4 vCPUs (Intel Xeon).", "r²SCAN single point (9 atoms, 960 k-points): 43 s on 4 vCPUs (Intel Xeon).", "Together these used 14 vCPU-minutes."]}}